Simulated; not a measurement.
{"formula": "Fr2Np2O7", "space_group": "C2/m", "property": "altermagnetism and spin splitting", "method": {"name": "r²SCAN+U (U = 1 eV on Np)", "program": "dft", "known_error": "Its classing of a given order agreed with a second analysis for all 137 antiferromagnets in our tests, so it is as sure as the calculated order and structure."}, "notes": ["The values leave out spin–orbit coupling.", "The remaining notes are on the crystal's structure and ground state.", "Nearly all the compounds of Fr from which the hull is built are copies of like elements' compounds, so a missing competing phase is likelier than usual.", "The moments on neptunium are the spins alone, without the orbital moment, which opposes the spin and is usually as large or larger. The real moments on neptunium, and their order, may be quite different, or they may vanish.", "With spin–orbit coupling a gap in r²SCAN+U is usually too narrow, so it needn't be nearer the real one than the gap without.", "r²SCAN+U can choose the wrong magnetic order, or give one to a crystal that really has none."], "structure": {"cell": {"a": 14.343, "b": 4.397, "c": 7.664, "beta": 113.74}, "sites": [["Fr", "4i", 0.4005, 0, 0.6032], ["Np", "4i", 0.1492, 0, 0.991], ["O", "2a", 0, 0, 0], ["O", "4i", 0.093, 0, 0.7311], ["O", "4i", 0.2044, 0, 0.2507], ["O", "4i", 0.3109, 0, 0.0027]], "relaxed_in": "r²SCAN+U (U = 1 eV on Np)", "starting_structure": "a guess, made by putting other elements into another crystal's structure, with its cell estimated from like compounds, by learned potentials and a fit to DFT's volumes"}, "values": {"is_altermagnet": false, "largest_spin_moment_within_a_sphere_μB": 0.86}, "ground_state": {"method": "r²SCAN+U", "program": "dft", "energy_above_hull_meV_per_atom": 0, "magnetic_order": "antiferromagnetic"}, "notes_on_the_results": {"notes": ["In the calculated order, spins are opposed in all of the Np–Np pairs at 3.59 Å and in all at 4.34 Å. The real crystal's pattern can be another.", "It isn't an altermagnet, since an inversion takes one spin's atoms to the other's, which makes the two spins' bands the same at every k-point. None of the orders that were searched is one."]}}